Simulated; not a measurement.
{"formula": "Sc3Co2Si3", "space_group": "Cmcm", "property": "shifts of the vibrations at Γ with pressure", "method": {"name": "harmonic modes at Γ, from force constants by displacements in r²SCAN, in cells with 2% less and more volume, with the shape and atoms relaxed, in the same magnetic order", "program": "The DFT code, with our own scripts for the modes and their slopes", "known_error": "In our only test on a metal, Sb, the slope was nearly twice the measured one, while in 14 insulators without moments, half of 62 measured slopes, all under 10 cm⁻¹ per GPa, were met within 0.4."}, "notes": ["A Grüneisen parameter is −d ln ν/d ln V, and a slope is that times the frequency over the bulk modulus, both at zero pressure and 0 K.", "In our tests, two codes' Grüneisen parameters differed by up to 0.15 for lines above 170 cm⁻¹, and mostly by up to 0.4 for those from 90 to 150, and none under 90 was compared. For a line near 90 cm⁻¹ that pressure softens fast, they were −5.9 and −4.4.", "In our tests on 20 non-magnetic metals in r²SCAN, 1.5 times the k-points along each axis changed the highest line's Grüneisen parameter by 3% or less in 18, and by 10 and 14% in the other two.", "The k-points can move a metal's low modes far: in our tests a denser mesh raised one by half in one metal, and made a large imaginary one real in another.", "The remaining notes are on the crystal's structure and ground state.", "r²SCAN puts the magnetic metals Cr, Fe and Co too low in energy beside many of their compounds, so one that has been made can seem unstable, most of all where that element is among its competing phases.", "r²SCAN can give a metal moments that are too large, or that the real one lacks, and can choose the wrong order."], "caution": "Some of these results are doubtful; see the notes after them.", "structure": {"cell": {"a": 3.945, "b": 9.818, "c": 12.856}, "sites": [["Sc", "4c", 0, 0.14, 0.25], ["Sc", "8f", 0, 0.4189, 0.1121], ["Co", "8f", 0, 0.2874, 0.5843], ["Si", "4c", 0, 0.8347, 0.25], ["Si", "8f", 0, 0.1153, 0.0404]], "relaxed_in": "r²SCAN", "starting_structure": "a calculated one from the Materials Project"}, "values": {"highest_mode_slope_cm-1_per_GPa": 4.1, "highest_mode_gruneisen_parameter": 1.26, "least_gruneisen_parameter_of_modes_from_50_cm-1": 0.1, "modes": [{"frequency_cm-1": 91, "symmetry": "B1u", "allowed_in": "infrared", "gruneisen_parameter": 0.6, "slope_cm-1_per_GPa": 0.5, "kinetic_energy_and_motion": "Co 55%, Si 26%, Sc 19%"}, {"frequency_cm-1": 91, "symmetry": "Au", "allowed_in": "neither Raman nor infrared", "gruneisen_parameter": 1.6, "slope_cm-1_per_GPa": 1.1, "kinetic_energy_and_motion": "Co 59%, Si 25%, Sc 17%"}, {"frequency_cm-1": 119, "symmetry": "Ag", "allowed_in": "Raman", "gruneisen_parameter": 0.9, "slope_cm-1_per_GPa": 0.8, "kinetic_energy_and_motion": "Sc 70%, Si 20%"}, {"frequency_cm-1": 119, "symmetry": "B1g", "allowed_in": "Raman", "gruneisen_parameter": 1.4, "slope_cm-1_per_GPa": 1.3, "kinetic_energy_and_motion": "Sc 79%, Si 16%"}, {"frequency_cm-1": 145, "symmetry": "B3g", "allowed_in": "Raman", "gruneisen_parameter": 0.1, "slope_cm-1_per_GPa": 0.2, "kinetic_energy_and_motion": "Co 78%, Si 15%"}, {"frequency_cm-1": 145, "symmetry": "B3u", "allowed_in": "infrared", "gruneisen_parameter": 1.5, "slope_cm-1_per_GPa": 1.7, "kinetic_energy_and_motion": "Sc 62%, Co 24%"}, {"frequency_cm-1": 151, "symmetry": "B2u", "allowed_in": "infrared", "gruneisen_parameter": 1.3, "slope_cm-1_per_GPa": 1.6, "kinetic_energy_and_motion": "Co 51%, Sc 32%, Si 16%"}, {"frequency_cm-1": 162, "symmetry": "B1g", "allowed_in": "Raman", "gruneisen_parameter": 0.8, "slope_cm-1_per_GPa": 1.0, "kinetic_energy_and_motion": "Co 78%, Si 17%"}, {"frequency_cm-1": 162, "symmetry": "B3g", "allowed_in": "Raman", "gruneisen_parameter": 1.4, "slope_cm-1_per_GPa": 1.8, "kinetic_energy_and_motion": "Sc 67%, Co 19%"}, {"frequency_cm-1": 164, "symmetry": "B2g", "allowed_in": "Raman", "gruneisen_parameter": 0.8, "slope_cm-1_per_GPa": 1.1, "kinetic_energy_and_motion": "Co 83%, Si 17%"}, {"frequency_cm-1": 172, "symmetry": "B2u", "allowed_in": "infrared", "gruneisen_parameter": 1.62, "slope_cm-1_per_GPa": 2.2, "kinetic_energy_and_motion": "Sc 48%, Co 33%, Si 19%"}, {"frequency_cm-1": 174, "symmetry": "Ag", "allowed_in": "Raman", "gruneisen_parameter": 0.76, "slope_cm-1_per_GPa": 1.1, "kinetic_energy_and_motion": "Co 81%"}, {"frequency_cm-1": 180, "symmetry": "B1u", "allowed_in": "infrared", "gruneisen_parameter": 1.93, "slope_cm-1_per_GPa": 2.8, "kinetic_energy_and_motion": "Sc 75%, Co 19%"}, {"frequency_cm-1": 188, "symmetry": "B3g", "allowed_in": "Raman", "gruneisen_parameter": 1.32, "slope_cm-1_per_GPa": 2.0, "kinetic_energy_and_motion": "Sc 52%, Co 43%"}, {"frequency_cm-1": 191, "symmetry": "Ag", "allowed_in": "Raman", "gruneisen_parameter": 1.31, "slope_cm-1_per_GPa": 2.0, "kinetic_energy_and_motion": "Sc 50%, Co 45%"}, {"frequency_cm-1": 207, "symmetry": "B1u", "allowed_in": "infrared", "gruneisen_parameter": 1.15, "slope_cm-1_per_GPa": 1.9, "kinetic_energy_and_motion": "Sc 45%, Co 38%, Si 18%"}, {"frequency_cm-1": 211, "symmetry": "B2u", "allowed_in": "infrared", "gruneisen_parameter": 1.76, "slope_cm-1_per_GPa": 2.9, "kinetic_energy_and_motion": "Sc 83%"}, {"frequency_cm-1": 212, "symmetry": "Ag", "allowed_in": "Raman", "gruneisen_parameter": 1.39, "slope_cm-1_per_GPa": 2.3, "kinetic_energy_and_motion": "Co 52%, Sc 42%"}, {"frequency_cm-1": 214, "symmetry": "B1g", "allowed_in": "Raman", "gruneisen_parameter": 1.54, "slope_cm-1_per_GPa": 2.6, "kinetic_energy_and_motion": "Sc 95%"}, {"frequency_cm-1": 215, "symmetry": "B3g", "allowed_in": "Raman", "gruneisen_parameter": 1.24, "slope_cm-1_per_GPa": 2.1, "kinetic_energy_and_motion": "Sc 60%, Co 22%, Si 18%"}, {"frequency_cm-1": 220, "symmetry": "B3u", "allowed_in": "infrared", "gruneisen_parameter": 1.44, "slope_cm-1_per_GPa": 2.5, "kinetic_energy_and_motion": "Sc 77%, Co 20%"}, {"frequency_cm-1": 230, "symmetry": "B2u", "allowed_in": "infrared", "gruneisen_parameter": 1.45, "slope_cm-1_per_GPa": 2.6, "kinetic_energy_and_motion": "Sc 58%, Co 37%"}, {"frequency_cm-1": 232, "symmetry": "B2g", "allowed_in": "Raman", "gruneisen_parameter": 1.86, "slope_cm-1_per_GPa": 3.4, "kinetic_energy_and_motion": "Sc 99%"}, {"frequency_cm-1": 232, "symmetry": "B1u", "allowed_in": "infrared", "gruneisen_parameter": 1.34, "slope_cm-1_per_GPa": 2.5, "kinetic_energy_and_motion": "Sc 75%, Co 20%"}, {"frequency_cm-1": 232, "symmetry": "Au", "allowed_in": "neither Raman nor infrared", "gruneisen_parameter": 1.79, "slope_cm-1_per_GPa": 3.3, "kinetic_energy_and_motion": "Sc 79%, Co 20%"}, {"frequency_cm-1": 239, "symmetry": "B3g", "allowed_in": "Raman", "gruneisen_parameter": 1.39, "slope_cm-1_per_GPa": 2.6, "kinetic_energy_and_motion": "Sc 66%, Co 27%"}, {"frequency_cm-1": 251, "symmetry": "Ag", "allowed_in": "Raman", "gruneisen_parameter": 1.5, "slope_cm-1_per_GPa": 3.0, "kinetic_energy_and_motion": "Sc 91%"}, {"frequency_cm-1": 311, "symmetry": "B2u", "allowed_in": "infrared", "gruneisen_parameter": 1.45, "slope_cm-1_per_GPa": 3.6, "kinetic_energy_and_motion": "Si 74%, Sc 20%"}, {"frequency_cm-1": 315, "symmetry": "B2u", "allowed_in": "infrared", "gruneisen_parameter": 1.33, "slope_cm-1_per_GPa": 3.4, "kinetic_energy_and_motion": "Si 77%"}, {"frequency_cm-1": 317, "symmetry": "B1u", "allowed_in": "infrared", "gruneisen_parameter": 1.32, "slope_cm-1_per_GPa": 3.3, "kinetic_energy_and_motion": "Si 72%, Co 25%; stretches Co–Si"}, {"frequency_cm-1": 317, "symmetry": "Ag", "allowed_in": "Raman", "gruneisen_parameter": 1.65, "slope_cm-1_per_GPa": 4.2, "kinetic_energy_and_motion": "Si 72%, Sc 27%"}, {"frequency_cm-1": 325, "symmetry": "B1u", "allowed_in": "infrared", "gruneisen_parameter": 1.91, "slope_cm-1_per_GPa": 4.9, "kinetic_energy_and_motion": "Si 80%, Sc 15%; stretches Co–Si"}, {"frequency_cm-1": 329, "symmetry": "B3g", "allowed_in": "Raman", "gruneisen_parameter": 1.86, "slope_cm-1_per_GPa": 4.9, "kinetic_energy_and_motion": "Si 75%, Sc 22%; stretches Co–Si"}, {"frequency_cm-1": 335, "symmetry": "B2u", "allowed_in": "infrared", "gruneisen_parameter": 1.48, "slope_cm-1_per_GPa": 4.0, "kinetic_energy_and_motion": "Si 79%; stretches Co–Si"}, {"frequency_cm-1": 339, "symmetry": "B3u", "allowed_in": "infrared", "gruneisen_parameter": 1.47, "slope_cm-1_per_GPa": 4.0, "kinetic_energy_and_motion": "Si 83%, Sc 16%"}, {"frequency_cm-1": 342, "symmetry": "B1g", "allowed_in": "Raman", "gruneisen_parameter": 1.46, "slope_cm-1_per_GPa": 4.0, "kinetic_energy_and_motion": "Si 80%, Sc 20%"}, {"frequency_cm-1": 345, "symmetry": "Ag", "allowed_in": "Raman", "gruneisen_parameter": 1.3, "slope_cm-1_per_GPa": 3.6, "kinetic_energy_and_motion": "Si 87%; stretches Co–Si"}, {"frequency_cm-1": 350, "symmetry": "B3g", "allowed_in": "Raman", "gruneisen_parameter": 1.73, "slope_cm-1_per_GPa": 4.8, "kinetic_energy_and_motion": "Si 87%; stretches Co–Si"}, {"frequency_cm-1": 358, "symmetry": "B1u", "allowed_in": "infrared", "gruneisen_parameter": 1.5, "slope_cm-1_per_GPa": 4.3, "kinetic_energy_and_motion": "Si 69%, Sc 29%"}, {"frequency_cm-1": 366, "symmetry": "Ag", "allowed_in": "Raman", "gruneisen_parameter": 2.1, "slope_cm-1_per_GPa": 6.1, "kinetic_energy_and_motion": "Si 93%"}, {"frequency_cm-1": 382, "symmetry": "B3g", "allowed_in": "Raman", "gruneisen_parameter": 1.79, "slope_cm-1_per_GPa": 5.5, "kinetic_energy_and_motion": "Si 79%, Sc 19%"}, {"frequency_cm-1": 401, "symmetry": "Au", "allowed_in": "neither Raman nor infrared", "gruneisen_parameter": 1.39, "slope_cm-1_per_GPa": 4.5, "kinetic_energy_and_motion": "Si 75%, Co 21%; stretches Co–Si"}, {"frequency_cm-1": 403, "symmetry": "B3u", "allowed_in": "infrared", "gruneisen_parameter": 1.39, "slope_cm-1_per_GPa": 4.5, "kinetic_energy_and_motion": "Si 75%, Co 20%; stretches Co–Si"}, {"frequency_cm-1": 410, "symmetry": "B2g", "allowed_in": "Raman", "gruneisen_parameter": 1.27, "slope_cm-1_per_GPa": 4.1, "kinetic_energy_and_motion": "Si 82%, Co 17%; stretches Co–Si"}, {"frequency_cm-1": 411, "symmetry": "B1g", "allowed_in": "Raman", "gruneisen_parameter": 1.26, "slope_cm-1_per_GPa": 4.1, "kinetic_energy_and_motion": "Si 82%, Co 17%; stretches Co–Si"}], "bulk_modulus_GPa": 126, "percent_change_of_axes_for_1_percent_of_volume": {"a": 0.31, "b": 0.34, "c": 0.35}}, "ground_state": {"method": "r²SCAN", "program": "dft", "energy_above_hull_meV_per_atom": 5, "magnetic_order": "antiferromagnetic", "kind_of_order_is_decided_in_this_method": false}, "notes_on_the_results": {"notes": ["If it's really a metal, free electrons largely hide the infrared lines.", "A separate calculation of its harmonic spectrum, by frozen waves, found no imaginary mode at its own wavevectors.", "The remaining notes are on the crystal's structure and ground state.", "The magnetic order is undecided, since the lowest states are too close to rank with confidence."]}, "run_times": {"this_property": ["r²SCAN relaxation in a fixed cell, 6 runs (32 atoms, 180 k-points, spin-polarised): from 64 s (2 steps) to 2.3 min (5 steps) on 16 vCPUs (AMD EPYC), summing to 10 min.", "r²SCAN finite-difference Γ-point phonons with their ground state, 3 runs (32 atoms, 180 k-points, spin-polarised): 81 min to 3.1 h each on 16 vCPUs, summing to 5.9 h.", "Together these used 97 vCPU-hours."]}}